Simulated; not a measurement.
{"formula": "CsSrNdBr6", "space_group": "P-31c", "property": "refractive index and optical absorption", "method": {"name": "r²SCAN+rVV10 by independent particles, moved to HSE06's gap, without excitons, local fields, phonons or spin–orbit coupling", "program": "our DFT code", "known_error": "We have no test with 4f electrons held in the core, and in our tests on 54 other crystals with direct gaps over 1.2 eV, it missed the refractive index measured below the gap by 3% on average."}, "notes": ["The 4f electrons of Nd are held in the core, so every transition from or to them is missing, and the real crystal can absorb light below these onsets.", "The onsets rest on HSE06's gap, which is too narrow in such halides, and leave out excitons, which lower a real edge and so take back part of that error. In our tests on five, that gap lay from 1.5 eV under the measured edge of absorption to 0.3 above it.", "Coordinates of k are in the reciprocal axes of the conventional cell.", "The remaining notes are on the crystal's structure and ground state.", "Nd is calculated as trivalent, with its 4f electrons held in the core, so their moment and levels are left out. Its PAW file is pslibrary's, regenerated with an added f projector that was set by agreement with VASP.", "The gap in r²SCAN+rVV10 is usually too narrow, but the 4f levels that are left out, above all Pr's and Tb's, can really lie inside a wide gap, and make the real one narrower still."], "values": {"refractive_index_at_long_wavelengths": 1.7, "electronic_permittivity": 2.88, "refractive_index_at_589_nm": 1.73, "birefringence_at_long_wavelengths": 0.004, "birefringence_at_589_nm": 0.004, "abbe_number": 31, "onset_of_direct_absorption_at_1_per_μm_eV": 5.7, "onset_above_band_gap_eV": 0.02, "onset_of_direct_absorption_at_10_per_μm_eV": 5.75, "direct_absorption_at_589_nm_per_μm": 0, "efficiency_of_an_ideal_solar_cell_0.5_μm_thick_by_direct_absorption_percent": 0.0}, "structure": {"cell": {"a": 7.809, "c": 14.456}, "sites": [["Cs", "2b", 0, 0, 0], ["Sr", "2c", "1/3", "2/3", 0.25], ["Nd", "2d", "2/3", "1/3", 0.25], ["Br", "12i", 0.0132, 0.3928, 0.6318]], "relaxed_in": "r²SCAN+rVV10", "starting_structure": "a calculated one from the Alexandria database"}, "ground_state": {"method": "r²SCAN+rVV10", "program": "our DFT code", "energy_above_hull_meV_per_atom": 69, "magnetic_order_without_4f_moments": "none"}, "notes_on_the_results": {"notes": ["Every transition is moved up by 0.74 eV, which makes the least direct gap 5.70 eV, as in HSE06. That is also its band gap, to within 0.02 eV.", "The transition across r²SCAN+rVV10's least direct gap, at a point near k = (0.2, 0.2, 0), is weak: its Kane energy 2|p|²/m is 0.27 eV, as a mean over polarisations (0.03 across c and 0.74 along c). The first transition at that point whose mean Kane energy is 1 eV or more lies 0.27 eV higher. But absorption is strong just above that gap, so the transition across the least direct gap doesn't describe the edge.", "The polarisations' onsets lie close together: their spread, from where one reaches 1 per μm to where all do, is 0.01 eV.", "Up to 13 eV, the mean ε₂, smoothed by 0.1 eV, has peaks of 4.0 at 6.1 eV, 4.5 at 8.0 eV and 2.3 at 11.7 eV."]}, "run_times": {"this_property": ["Our DFT code, HSE06 single point with band energies (18 atoms, 12 k-points, bands at 5 k-points): 6.7 min on 16 vCPUs (Intel Xeon).", "Our DFT code, r²SCAN+rVV10 single point with independent-particle optics (18 atoms, 32 k-points, 218 bands, k·p interpolation between the k-points): 4.0 min on 4 vCPUs (Intel Xeon).", "Our DFT code, r²SCAN+rVV10 single point with independent-particle optics (18 atoms, 32 k-points, 1 k-point for the optics, 86 empty bands): 1.7 min on 4 vCPUs (Intel Xeon).", "Together these used 2.2 vCPU-hours."]}}